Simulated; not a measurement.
{"material": "amorphous Ga₀.₇Al₀.₃O₁.₅ on Si", "family": "amorphous insulators on silicon, germanium and other cubic channels", "design": {"channel": "Si", "host": "Ga", "guest": "Al", "share": 0.3, "nitrogen": 0}, "what": "one periodic stack of amorphous Ga₀.₇Al₀.₃O₁.₅ and Si(001), with two interfaces", "formula": "Al16Ga38O97Si88", "method": "A stack is periodic, with two abrupt interfaces on Si(001), and has no native oxide, interlayer, hydrogen or fixed charge. The insulator has just enough extra anions to take the electrons of the faces' cut bonds. The insulator was melted and quenched between the faces by the learned potential PET-MAD, with every mass set to 25 u, under restraints that keep the channel whole, its back bonds free of anions, the anions apart and the film unpolarised. Then r²SCAN relaxed it for up to about eight steps at one k-point, with the channel's inner planes held, and lined up the two sides by the potentials at their atoms. The insulator's edges are medians over 6 cells of the glass alone, which PET-MAD quenched and r²SCAN relaxed. They are from PBE0 with 1/ε∞ of exact exchange, in one snapshot of PET-MAD's zero-point and 300 K vibrations. The channel's edges are HSE06's at r²SCAN's lattice, with the valence edge raised as spin–orbit coupling raises r²SCAN's. The code is our DFT code, but for the channel's lattice and spin–orbit shift and the glass's ε∞, which are VASP's.", "check_against_measurements": {"summary": "This method failed its check, against internal photoemission from one group on 12 channels and photoemission from seven groups on silicon. Between channels, a change in the insulator's conduction edge over the channel's valence edge was 0.68 eV off (root mean square), where 0.5 was allowed and predicting no change gives 0.70. A change of insulator was 0.69 eV off for electrons, against 0.64, and 0.87 for holes, against 0.92. Without silica, both were about twice as far off as predicting no change. Against internal photoemission, the conduction edges of insulators other than silica lay 0.5 eV too low on silicon, on average, and 0.5 eV too high on germanium. Barriers for holes were 0.7 eV too high on average, and Al₂O₃'s and HfO₂'s on silicon 0.9 to 2.3 eV too high. Nine of the alloy channels weren't compared, SiGe among them. The channel's gap, which the barrier for electrons subtracts, is unchecked, as are the density, the permittivity and the bonds.", "properties": {}}, "caveats": ["The potential feels no long-range field, and it sets where the ions near the interface end up, and so the interface's dipole. Melting eight pairs again in r²SCAN moved their mean barriers by up to 0.7 eV, and the standard errors leave that out.", "A stack has a gap if r²SCAN gives it over 0.3 eV at its one k-point. The others are averaged in, and the mean is unsound if they are the majority.", "By our own rule, a cell is partly crystallised if its cations' strongest Bragg peak is over half a perfect crystal's. Glassy ones have 0.15 to 0.4 of it, and some lie between.", "The hybrid's gaps of these glasses can miss those of real films by about 2 eV either way. Silica's is 9.9 eV against a measured 8.9 (Afanas'ev and Stesmans, 2000)."], "this_stack": {"electron_barrier_ev": null, "hole_barrier_ev": null, "r2scan_gap_at_one_k_point_ev": 0.16}, "mean_of_all_stacks": {"electron_barrier_ev": null, "hole_barrier_ev": null, "percent_with_a_gap": 10.0}, "partly_crystallised": false, "strongest_bragg_peak_of_the_cations": 0.193, "mean_atom_of_the_channel_faces": {"bonds_to_insulator_anions": 2.0, "bonds_to_insulator_cations": 0.0, "bonds_along_the_face": 0.0, "share_with_under_four_bonds": 0.0}, "largest_force_left_ev_angstrom": 0.173, "quench_ps": 13.8, "structure_from_learned_potential": {"lattice_angstrom": [[10.88, 0.0, 0.0], [0.0, 10.88, 0.0], [0.0, 0.0, 33.185]], "sites_fractional": [["Si", 0.0127, 0.0036, 0.418], ["Si", 0.227, 0.2135, 0.4079], ["Si", 0.0347, 0.5187, 0.4106], ["Si", 0.2342, 0.7344, 0.4122], ["Si", 0.5361, 0.0258, 0.4089], ["Si", 0.7439, 0.2332, 0.4165], ["Si", 0.5099, 0.5245, 0.4082], ["Si", 0.7251, 0.7226, 0.4109], ["Si", 0.1303, 0.3708, 0.3686], ["Si", 0.3807, 0.1199, 0.3682], ["Si", 0.1206, 0.8727, 0.3713], ["Si", 0.3746, 0.6335, 0.3672], ["Si", 0.6288, 0.3738, 0.3729], ["Si", 0.8786, 0.1208, 0.373], ["Si", 0.6326, 0.8745, 0.3685], ["Si", 0.8772, 0.619, 0.3712], ["Si", 0.9978, 0.2488, 0.3293], ["Si", 0.249, 0.9955, 0.3289], ["Si", 0.9969, 0.7491, 0.3292], ["Si", 0.2528, 0.4999, 0.3279], ["Si", 0.5017, 0.2535, 0.329], ["Si", 0.7558, 0.0016, 0.3286], ["Si", 0.5016, 0.7561, 0.3274], ["Si", 0.7512, 0.4968, 0.3293], ["Si", 0.125, 0.125, 0.2869], ["Si", 0.375, 0.375, 0.2869], ["Si", 0.125, 0.625, 0.2869], ["Si", 0.375, 0.875, 0.2869], ["Si", 0.625, 0.125, 0.2869], ["Si", 0.875, 0.375, 0.2869], ["Si", 0.625, 0.625, 0.2869], ["Si", 0.875, 0.875, 0.2869], ["Si", 0.0, 0.0, 0.2459], ["Si", 0.25, 0.25, 0.2459], ["Si", 0.0, 0.5, 0.2459], ["Si", 0.25, 0.75, 0.2459], ["Si", 0.5, 0.0, 0.2459], ["Si", 0.75, 0.25, 0.2459], ["Si", 0.5, 0.5, 0.2459], ["Si", 0.75, 0.75, 0.2459], ["Si", 0.125, 0.375, 0.2049], ["Si", 0.375, 0.125, 0.2049], ["Si", 0.125, 0.875, 0.2049], ["Si", 0.375, 0.625, 0.2049], ["Si", 0.625, 0.375, 0.2049], ["Si", 0.875, 0.125, 0.2049], ["Si", 0.625, 0.875, 0.2049], ["Si", 0.875, 0.625, 0.2049], ["Si", 0.0, 0.25, 0.1639], ["Si", 0.25, 0.0, 0.1639], ["Si", 0.0, 0.75, 0.1639], ["Si", 0.25, 0.5, 0.1639], ["Si", 0.5, 0.25, 0.1639], ["Si", 0.75, 0.0, 0.1639], ["Si", 0.5, 0.75, 0.1639], ["Si", 0.75, 0.5, 0.1639], ["Si", 0.125, 0.125, 0.1229], ["Si", 0.375, 0.375, 0.1229], ["Si", 0.125, 0.625, 0.1229], ["Si", 0.375, 0.875, 0.1229], ["Si", 0.625, 0.125, 0.1229], ["Si", 0.875, 0.375, 0.1229], ["Si", 0.625, 0.625, 0.1229], ["Si", 0.875, 0.875, 0.1229], ["Si", 0.9971, 0.0028, 0.0817], ["Si", 0.2531, 0.2526, 0.0793], ["Si", 0.003, 0.4953, 0.0812], ["Si", 0.251, 0.7496, 0.0815], ["Si", 0.5041, 0.9967, 0.08], ["Si", 0.7509, 0.2527, 0.0828], ["Si", 0.4919, 0.5032, 0.0821], ["Si", 0.7525, 0.7495, 0.0819], ["Si", 0.1304, 0.382, 0.0365], ["Si", 0.3812, 0.1244, 0.0381], ["Si", 0.1174, 0.869, 0.0423], ["Si", 0.3763, 0.6295, 0.0381], ["Si", 0.6192, 0.376, 0.0445], ["Si", 0.8834, 0.1414, 0.0408], ["Si", 0.6347, 0.8725, 0.0384], ["Si", 0.8764, 0.6209, 0.0419], ["Si", 0.0355, 0.2314, 0.9938], ["Si", 0.2287, 0.0098, 0.0043], ["Si", 0.0081, 0.7309, 0.999], ["Si", 0.2269, 0.5348, 0.9951], ["Si", 0.5339, 0.2322, 0.9989], ["Si", 0.7464, 0.0284, 0.0029], ["Si", 0.5304, 0.7238, 0.9973], ["Si", 0.7307, 0.511, 0.0046], ["Ga", 0.4987, 0.4053, 0.7871], ["Al", 0.7215, 0.7715, 0.8617], ["O", 0.8112, 0.2813, 0.4567], ["O", 0.0145, 0.4644, 0.6762], ["O", 0.1802, 0.6249, 0.868], ["O", 0.6702, 0.0126, 0.7574], ["O", 0.5164, 0.1823, 0.7125], ["Ga", 0.5263, 0.5583, 0.8701], ["Ga", 0.5609, 0.8958, 0.7856], ["O", 0.4299, 0.8995, 0.5261], ["O", 0.8225, 0.8462, 0.6091], ["O", 0.5355, 0.2861, 0.9507], ["Ga", 0.625, 0.6716, 0.6277], ["O", 0.2926, 0.6478, 0.7209], ["O", 0.9479, 0.4288, 0.5298], ["Al", 0.1326, 0.0893, 0.6876], ["Al", 0.744, 0.4932, 0.8495], ["O", 0.3711, 0.5047, 0.8704], ["O", 0.9919, 0.1371, 0.8733], ["Ga", 0.0193, 0.1409, 0.5501], ["Ga", 0.7332, 0.2932, 0.6317], ["Al", 0.4167, 0.1542, 0.6709], ["O", 0.833, 0.3631, 0.839], ["O", 0.4199, 0.1477, 0.5658], ["O", 0.3368, 0.2628, 0.6383], ["Ga", 0.9101, 0.5374, 0.6371], ["Al", 0.9416, 0.3398, 0.483], ["O", 0.2151, 0.3494, 0.7259], ["O", 0.8912, 0.8873, 0.8781], ["O", 0.4768, 0.7715, 0.9555], ["O", 0.4711, 0.0327, 0.8038], ["Al", 0.2869, 0.5685, 0.8287], ["Ga", 0.3216, 0.0028, 0.913], ["Ga", 0.5808, 0.8706, 0.5471], ["O", 0.6323, 0.1215, 0.9927], ["O", 0.9523, 0.6197, 0.5897], ["O", 0.4956, 0.5903, 0.6507], ["O", 0.2198, 0.1163, 0.7937], ["Ga", 0.4385, 0.4246, 0.6406], ["O", 0.7768, 0.3137, 0.6884], ["Ga", 0.5532, 0.163, 0.9038], ["O", 0.4772, 0.2269, 0.8613], ["Ga", 0.274, 0.2131, 0.7507], ["O", 0.1669, 0.8529, 0.7556], ["O", 0.926, 0.0032, 0.5485], ["Al", 0.6764, 0.3623, 0.9327], ["Ga", 0.5882, 0.4568, 0.5611], ["O", 0.1336, 0.6265, 0.4225], ["O", 0.4965, 0.053, 0.6385], ["O", 0.8626, 0.3899, 0.6141], ["O", 0.632, 0.3067, 0.5828], ["O", 0.0592, 0.0423, 0.7324], ["O", 0.2873, 0.1142, 0.7026], ["Ga", 0.2312, 0.7893, 0.8568], ["Ga", 0.2121, 0.1989, 0.4963], ["O", 0.1418, 0.9218, 0.84], ["O", 0.1525, 0.3967, 0.6028], ["Ga", 0.2317, 0.8516, 0.6281], ["Ga", 0.022, 0.5845, 0.5359], ["O", 0.1296, 0.1201, 0.0029], ["O", 0.4973, 0.4436, 0.7317], ["O", 0.697, 0.8676, 0.8187], ["Al", 0.8653, 0.8396, 0.4901], ["O", 0.5973, 0.492, 0.8217], ["O", 0.7984, 0.6379, 0.8516], ["O", 0.9593, 0.9435, 0.4589], ["O", 0.2857, 0.797, 0.4524], ["O", 0.7343, 0.8176, 0.5292], ["O", 0.635, 0.1304, 0.4246], ["O", 0.6865, 0.8351, 0.9106], ["O", 0.0635, 0.2283, 0.6721], ["Ga", 0.8048, 0.8021, 0.6646], ["O", 0.7417, 0.126, 0.6203], ["O", 0.1528, 0.3699, 0.8822], ["Ga", 0.8011, 0.0037, 0.5849], ["Al", 0.5172, 0.8341, 0.9089], ["Ga", 0.8119, 0.2837, 0.7878], ["O", 0.3517, 0.8534, 0.8885], ["Ga", 0.3594, 0.1452, 0.8317], ["O", 0.5514, 0.7225, 0.8679], ["O", 0.821, 0.006, 0.9619], ["O", 0.4126, 0.2505, 0.7838], ["O", 0.7807, 0.7808, 0.4502], ["Al", 0.3179, 0.0224, 0.5499], ["O", 0.7785, 0.143, 0.8206], ["O", 0.775, 0.4227, 0.9679], ["O", 0.1263, 0.9377, 0.6643], ["O", 0.253, 0.9613, 0.9596], ["O", 0.7808, 0.6318, 0.6549], ["O", 0.9087, 0.8113, 0.7061], ["O", 0.1185, 0.6359, 0.9868], ["Ga", 0.3494, 0.6625, 0.6677], ["Ga", 0.5736, 0.1401, 0.5897], ["O", 0.9396, 0.7729, 0.9589], ["O", 0.5501, 0.4518, 0.5095], ["O", 0.6775, 0.5937, 0.5795], ["Ga", 0.0551, 0.876, 0.7123], ["O", 0.5459, 0.8073, 0.5982], ["O", 0.2835, 0.263, 0.4497], ["O", 0.3068, 0.7198, 0.8118], ["Ga", 0.6143, 0.3295, 0.7102], ["O", 0.9407, 0.3022, 0.7562], ["Al", 0.3622, 0.9145, 0.4776], ["O", 0.2709, 0.0363, 0.4969], ["O", 0.4803, 0.9604, 0.4471], ["O", 0.3362, 0.4824, 0.7884], ["Ga", 0.4044, 0.4078, 0.4899], ["O", 0.2309, 0.6749, 0.6257], ["O", 0.6511, 0.2925, 0.7679], ["O", 0.3723, 0.8352, 0.662], ["O", 0.9953, 0.4546, 0.4517], ["O", 0.1931, 0.15, 0.5575], ["O", 0.6488, 0.0225, 0.5586], ["O", 0.2711, 0.4943, 0.9509], ["O", 0.2474, 0.9264, 0.583], ["O", 0.0404, 0.2145, 0.496], ["O", 0.5739, 0.3384, 0.6556], ["Al", 0.1153, 0.9904, 0.7826], ["Ga", 0.9416, 0.3252, 0.7025], ["Ga", 0.317, 0.77, 0.7585], ["Ga", 0.9799, 0.333, 0.5782], ["O", 0.4734, 0.8117, 0.7509], ["Ga", 0.84, 0.8736, 0.9305], ["Ga", 0.824, 0.7191, 0.5669], ["O", 0.0397, 0.2456, 0.9456], ["O", 0.958, 0.9804, 0.8019], ["O", 0.7195, 0.2231, 0.9066], ["O", 0.4964, 0.0103, 0.9163], ["Ga", 0.5528, 0.1399, 0.7661], ["Al", 0.1161, 0.2252, 0.8984], ["O", 0.6526, 0.4721, 0.8956], ["Ga", 0.8387, 0.2113, 0.8677], ["Ga", 0.2401, 0.5472, 0.587], ["O", 0.6166, 0.6228, 0.4223], ["O", 0.2946, 0.3329, 0.5224], ["Ga", 0.7927, 0.9917, 0.7951], ["O", 0.9357, 0.7203, 0.5194], ["O", 0.6315, 0.6138, 0.9879], ["O", 0.397, 0.4524, 0.5864], ["Ga", 0.1652, 0.3707, 0.6619], ["O", 0.186, 0.5872, 0.5382], ["O", 0.6369, 0.8185, 0.6686], ["O", 0.2487, 0.1269, 0.8843], ["Al", 0.9967, 0.9785, 0.8545], ["Ga", 0.3234, 0.4809, 0.7304], ["O", 0.4129, 0.4765, 0.4411], ["Al", 0.2298, 0.495, 0.9006], ["O", 0.1234, 0.109, 0.4217], ["Ga", 0.3035, 0.2766, 0.5784], ["Al", 0.5152, 0.8924, 0.6436], ["O", 0.301, 0.4793, 0.6697]]}, "structure_after_r2scan": {"lattice_angstrom": [[10.88, 0.0, 0.0], [0.0, 10.88, 0.0], [0.0, 0.0, 33.185]], "sites_fractional": [["Si", 0.0209, 0.0129, 0.4142], ["Si", 0.2332, 0.2215, 0.4061], ["Si", 0.0322, 0.5248, 0.4087], ["Si", 0.2342, 0.7364, 0.4107], ["Si", 0.531, 0.0276, 0.4104], ["Si", 0.7348, 0.2385, 0.4141], ["Si", 0.5107, 0.5333, 0.4132], ["Si", 0.725, 0.7361, 0.4161], ["Si", 0.1312, 0.3762, 0.368], ["Si", 0.3829, 0.1228, 0.3675], ["Si", 0.1237, 0.8759, 0.3691], ["Si", 0.3776, 0.6343, 0.3677], ["Si", 0.6238, 0.3824, 0.3728], ["Si", 0.8772, 0.1261, 0.3721], ["Si", 0.6302, 0.877, 0.3702], ["Si", 0.8726, 0.6287, 0.3728], ["Si", 0.9996, 0.2507, 0.3292], ["Si", 0.2517, 0.9985, 0.3284], ["Si", 0.9966, 0.7505, 0.3295], ["Si", 0.2557, 0.5024, 0.3281], ["Si", 0.5035, 0.2565, 0.3291], ["Si", 0.755, 0.0015, 0.3294], ["Si", 0.5035, 0.7569, 0.3281], ["Si", 0.7516, 0.5014, 0.3303], ["Si", 0.125, 0.125, 0.2869], ["Si", 0.375, 0.375, 0.2869], ["Si", 0.125, 0.625, 0.2869], ["Si", 0.375, 0.875, 0.2869], ["Si", 0.625, 0.125, 0.2869], ["Si", 0.875, 0.375, 0.2869], ["Si", 0.625, 0.625, 0.2869], ["Si", 0.875, 0.875, 0.2869], ["Si", 0.0, 0.0, 0.2459], ["Si", 0.25, 0.25, 0.2459], ["Si", 0.0, 0.5, 0.2459], ["Si", 0.25, 0.75, 0.2459], ["Si", 0.5, 0.0, 0.2459], ["Si", 0.75, 0.25, 0.2459], ["Si", 0.5, 0.5, 0.2459], ["Si", 0.75, 0.75, 0.2459], ["Si", 0.125, 0.375, 0.2049], ["Si", 0.375, 0.125, 0.2049], ["Si", 0.125, 0.875, 0.2049], ["Si", 0.375, 0.625, 0.2049], ["Si", 0.625, 0.375, 0.2049], ["Si", 0.875, 0.125, 0.2049], ["Si", 0.625, 0.875, 0.2049], ["Si", 0.875, 0.625, 0.2049], ["Si", 0.0, 0.25, 0.1639], ["Si", 0.25, 0.0, 0.1639], ["Si", 0.0, 0.75, 0.1639], ["Si", 0.25, 0.5, 0.1639], ["Si", 0.5, 0.25, 0.1639], ["Si", 0.75, 0.0, 0.1639], ["Si", 0.5, 0.75, 0.1639], ["Si", 0.75, 0.5, 0.1639], ["Si", 0.125, 0.125, 0.1229], ["Si", 0.375, 0.375, 0.1229], ["Si", 0.125, 0.625, 0.1229], ["Si", 0.375, 0.875, 0.1229], ["Si", 0.625, 0.125, 0.1229], ["Si", 0.875, 0.375, 0.1229], ["Si", 0.625, 0.625, 0.1229], ["Si", 0.875, 0.875, 0.1229], ["Si", 0.9968, 0.0023, 0.0821], ["Si", 0.251, 0.2525, 0.0798], ["Si", 0.0012, 0.4959, 0.0813], ["Si", 0.2503, 0.7489, 0.0817], ["Si", 0.5038, 0.9965, 0.0806], ["Si", 0.7511, 0.2518, 0.0828], ["Si", 0.4921, 0.5021, 0.0825], ["Si", 0.7516, 0.7488, 0.0816], ["Si", 0.125, 0.3783, 0.0367], ["Si", 0.3778, 0.1224, 0.0393], ["Si", 0.1147, 0.8671, 0.0428], ["Si", 0.373, 0.6254, 0.0386], ["Si", 0.6174, 0.3736, 0.0445], ["Si", 0.8801, 0.1366, 0.0406], ["Si", 0.63, 0.8699, 0.0384], ["Si", 0.8731, 0.6183, 0.0412], ["Si", 0.0294, 0.2265, 0.9948], ["Si", 0.2266, 0.0074, 0.0057], ["Si", 0.0071, 0.7286, 0.9995], ["Si", 0.2228, 0.5298, 0.9967], ["Si", 0.529, 0.2277, 0.0003], ["Si", 0.7411, 0.0245, 0.0034], ["Si", 0.5246, 0.7203, 0.9984], ["Si", 0.7259, 0.5083, 0.0041], ["Ga", 0.4745, 0.3922, 0.7873], ["Al", 0.7138, 0.7638, 0.8636], ["O", 0.7947, 0.2944, 0.4542], ["O", 0.97, 0.4518, 0.671], ["O", 0.1635, 0.6106, 0.8713], ["O", 0.6453, 0.9992, 0.7603], ["O", 0.4866, 0.1508, 0.715], ["Ga", 0.5102, 0.5513, 0.8695], ["Ga", 0.5391, 0.8809, 0.7887], ["O", 0.403, 0.8919, 0.5284], ["O", 0.8198, 0.8521, 0.6081], ["O", 0.5244, 0.2798, 0.9517], ["Ga", 0.5854, 0.6371, 0.6211], ["O", 0.2677, 0.6329, 0.7222], ["O", 0.9273, 0.4345, 0.5251], ["Al", 0.1022, 0.0832, 0.6881], ["Al", 0.7249, 0.4845, 0.8483], ["O", 0.3565, 0.4941, 0.8709], ["O", 0.9745, 0.126, 0.8738], ["Ga", 0.9708, 0.1364, 0.5397], ["Ga", 0.7235, 0.2616, 0.6257], ["Al", 0.3811, 0.1565, 0.6709], ["O", 0.8138, 0.3541, 0.8376], ["O", 0.3659, 0.1335, 0.5644], ["O", 0.2587, 0.2356, 0.6354], ["Ga", 0.8692, 0.5295, 0.6325], ["Al", 0.9265, 0.3485, 0.4786], ["O", 0.1794, 0.3386, 0.7313], ["O", 0.8689, 0.8746, 0.8784], ["O", 0.4642, 0.7633, 0.9569], ["O", 0.4467, 0.0167, 0.8072], ["Al", 0.2654, 0.5555, 0.8306], ["Ga", 0.3113, 0.9902, 0.9139], ["Ga", 0.5471, 0.8492, 0.5527], ["O", 0.6281, 0.1186, 0.9926], ["O", 0.9225, 0.6132, 0.5863], ["O", 0.4629, 0.5729, 0.6537], ["O", 0.1938, 0.0996, 0.7951], ["Ga", 0.3941, 0.4187, 0.6415], ["O", 0.7266, 0.3052, 0.6811], ["Ga", 0.5391, 0.1552, 0.9051], ["O", 0.4569, 0.2145, 0.8632], ["Ga", 0.2444, 0.2026, 0.7537], ["O", 0.1434, 0.8402, 0.7547], ["O", 0.8738, 0.9925, 0.5325], ["Al", 0.6635, 0.3569, 0.9328], ["Ga", 0.5326, 0.4104, 0.5614], ["O", 0.1322, 0.6307, 0.4208], ["O", 0.4543, 0.0427, 0.6385], ["O", 0.8268, 0.3837, 0.6069], ["O", 0.5901, 0.2688, 0.5903], ["O", 0.0299, 0.027, 0.7324], ["O", 0.2548, 0.1135, 0.7041], ["Ga", 0.2113, 0.7759, 0.8594], ["Ga", 0.1842, 0.1866, 0.4938], ["O", 0.1189, 0.9042, 0.8412], ["O", 0.106, 0.3881, 0.5976], ["Ga", 0.2076, 0.8435, 0.6286], ["Ga", 0.9993, 0.5906, 0.5329], ["O", 0.1309, 0.1197, 0.0008], ["O", 0.4634, 0.4233, 0.7312], ["O", 0.6782, 0.8583, 0.8212], ["Al", 0.8818, 0.8719, 0.4899], ["O", 0.5777, 0.4816, 0.8206], ["O", 0.7823, 0.6279, 0.8504], ["O", 0.9792, 0.9542, 0.4564], ["O", 0.2881, 0.7961, 0.4507], ["O", 0.6897, 0.7825, 0.5361], ["O", 0.6307, 0.1335, 0.4234], ["O", 0.6745, 0.8174, 0.9136], ["O", 0.0218, 0.2178, 0.673], ["Ga", 0.7754, 0.8018, 0.6623], ["O", 0.7985, 0.1171, 0.6176], ["O", 0.1444, 0.3555, 0.8833], ["Ga", 0.7764, 0.9964, 0.5816], ["Al", 0.5051, 0.8225, 0.91], ["Ga", 0.7784, 0.2735, 0.7877], ["O", 0.3358, 0.8406, 0.8893], ["Ga", 0.3374, 0.1319, 0.8341], ["O", 0.5378, 0.7147, 0.8683], ["O", 0.8113, 0.9995, 0.9616], ["O", 0.3852, 0.2367, 0.7866], ["O", 0.7796, 0.8083, 0.4539], ["Al", 0.2721, 0.0053, 0.5483], ["O", 0.7585, 0.1336, 0.8213], ["O", 0.7653, 0.4206, 0.9664], ["O", 0.1055, 0.9323, 0.6642], ["O", 0.2526, 0.9518, 0.962], ["O", 0.7411, 0.6343, 0.6467], ["O", 0.897, 0.7827, 0.6985], ["O", 0.1177, 0.6339, 0.9873], ["Ga", 0.3167, 0.6513, 0.669], ["Ga", 0.5106, 0.1185, 0.59], ["O", 0.9408, 0.7712, 0.9587], ["O", 0.5168, 0.3633, 0.5112], ["O", 0.615, 0.5404, 0.5787], ["Ga", 0.0314, 0.8633, 0.711], ["O", 0.5173, 0.7879, 0.6048], ["O", 0.2854, 0.2604, 0.4508], ["O", 0.2785, 0.7063, 0.8129], ["Ga", 0.5709, 0.3029, 0.7085], ["O", 0.8935, 0.2994, 0.7516], ["Al", 0.3552, 0.9143, 0.4778], ["O", 0.2482, 0.0271, 0.4942], ["O", 0.4759, 0.9711, 0.4504], ["O", 0.3144, 0.4717, 0.7897], ["Ga", 0.3737, 0.3737, 0.4856], ["O", 0.2051, 0.6646, 0.6254], ["O", 0.6191, 0.2779, 0.7675], ["O", 0.3454, 0.8227, 0.664], ["O", 0.9914, 0.462, 0.4498], ["O", 0.1407, 0.1289, 0.5527], ["O", 0.6118, 0.0049, 0.5672], ["O", 0.2643, 0.4832, 0.9526], ["O", 0.2058, 0.9049, 0.5808], ["O", 0.0146, 0.2132, 0.4885], ["O", 0.4807, 0.2915, 0.6594], ["Al", 0.091, 0.9755, 0.7825], ["Ga", 0.8965, 0.3171, 0.6984], ["Ga", 0.2924, 0.7562, 0.7599], ["Ga", 0.9462, 0.3319, 0.5714], ["O", 0.4501, 0.7963, 0.7543], ["Ga", 0.8269, 0.8621, 0.9326], ["Ga", 0.8206, 0.7369, 0.5661], ["O", 0.0237, 0.2391, 0.9462], ["O", 0.9362, 0.9687, 0.803], ["O", 0.7049, 0.2175, 0.9063], ["O", 0.4862, 0.9986, 0.9153], ["Ga", 0.5232, 0.122, 0.7682], ["Al", 0.1001, 0.2128, 0.8995], ["O", 0.6361, 0.4634, 0.8947], ["Ga", 0.8233, 0.204, 0.8674], ["Ga", 0.2068, 0.5384, 0.5859], ["O", 0.6181, 0.6322, 0.4272], ["O", 0.2503, 0.3226, 0.5221], ["Ga", 0.7705, 0.9814, 0.7966], ["O", 0.9294, 0.7422, 0.5198], ["O", 0.628, 0.613, 0.988], ["O", 0.3554, 0.4322, 0.5871], ["Ga", 0.1252, 0.3505, 0.6569], ["O", 0.1622, 0.5883, 0.5373], ["O", 0.6255, 0.8552, 0.6743], ["O", 0.2303, 0.1106, 0.8852], ["Al", 0.9767, 0.9659, 0.8554], ["Ga", 0.2896, 0.4648, 0.7319], ["O", 0.4152, 0.486, 0.4464], ["Al", 0.219, 0.481, 0.9028], ["O", 0.1297, 0.1182, 0.4196], ["Ga", 0.2459, 0.2593, 0.5773], ["Al", 0.4918, 0.8846, 0.6491], ["O", 0.254, 0.4631, 0.6694]]}, "definitions": "The barrier for holes is the channel's valence edge less the insulator's, and that for electrons is the insulator's conduction edge less the channel's. By our own rule, the glass's valence edge passes over one filled level for every 20 anions, which in oxides usually puts it 0.2 to 0.7 eV under the highest, and with nitrogen can put it further. Its conduction edge passes over up to as many empty levels that are spread over fewer than ten atoms.", "notes_on_the_results": {"why_null": "Most of this design's stacks have no gap, so charge can cross their interfaces and pin the line-up. The mean barriers are left null, as are those of each stack with no gap."}, "run_times": ["r²SCAN and HSE06 on the channel's crystal in our DFT code (8 atoms): 26 s on 16 vCPUs (Intel Xeon).", "melt, quench and vibrations of the glass with PET-MAD, 6 runs (125 atoms): 1,262 to 3,240 s each on 4 vCPUs (AMD EPYC, Intel Xeon).", "r²SCAN relaxation of the glass in our DFT code, 6 runs (125 atoms): 113 to 561 s each on 16 vCPUs (AMD EPYC, Intel Xeon).", "levels of the glass in our DFT code, once with HSE06 and twice with dielectric-dependent PBE0, 6 runs (125 atoms): 274 to 1,217 s each on 16 vCPUs (AMD EPYC, Intel Xeon).", "melt and quench of the insulator on the channel with PET-MAD, 10 runs (239 atoms): 563 to 1,585 s each on 16 vCPUs (AMD EPYC, Intel Xeon).", "r²SCAN relaxation of the stack in our DFT code, 10 runs (239 atoms): 117 to 269 s each on 16 vCPUs (AMD EPYC, Intel Xeon)."]}